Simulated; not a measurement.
{"formula": "Y2PtGe2", "space_group": "C2/m", "property": "relaxed structure and formation energy", "method": {"name": "r²SCAN", "program": "dft", "known_error": "On alloys and other crystals with few anions or none in our tests, it missed measured formation enthalpies by 0.05 eV per atom and volumes by 1.5% on average. Its competing phases and elements may have used any of our builds. Put on one zero, their energies agreed within 0.13 meV per atom in nine of ten, but about one magnetic run in fifty ended in another state."}, "notes": ["A learned potential took the relaxation's first steps, and DFT finished it. No distortion of lower symmetry was looked for, except any that an order of spins or orbitals brings, so the crystal may be unstable against one.", "The values with spin–orbit coupling rest on a further run, with no atom moved and the spins started along c. All the others leave it out.", "The hull is built from a list of measured and predicted phases of these elements, in the same method. Most of those were relaxed by a learned potential and then loosely by DFT, which in a few left the potential's cell as it was.", "In our tests the cohesive energies of 22 transition metals missed by 0.4 eV per atom on average, and a compound carries its elements' errors in proportion.", "The states at the Fermi level are averaged over about 0.1 eV.", "A label such as Y1 counts that element's sites, in the structure's order.", "The formation energy is relative to hcp Y (ferromagnetic in r²SCAN, unlike the real metal; the moments lower that metal by about 40 meV per Y atom), fcc Pt and diamond Ge.", "Our list of phases has no other structure of this formula, so none was compared."], "caution": "Some of these results are doubtful; see the notes after them.", "structure": {"cell": {"a": 10.455, "b": 4.337, "c": 10.4, "beta": 117.64}, "sites": [["Y", "4i", 0.0132, 0, 0.3301], ["Y", "4i", 0.1891, 0, 0.1129], ["Pt", "4i", 0.2701, 0, 0.6642], ["Ge", "4i", 0.357, 0, 0.4461], ["Ge", "4i", 0.4775, 0, 0.1133]], "relaxed_in": "r²SCAN", "before_relaxation": {"source": "a calculated one from the Alexandria database", "space_group": "C2/m", "cell": {"a": 10.551, "b": 4.356, "c": 10.441, "beta": 117.41}, "sites": [["Y", "4i", 0.0097, 0, 0.3289], ["Y", "4i", 0.1874, 0, 0.1126], ["Pt", "4i", 0.2742, 0, 0.6638], ["Ge", "4i", 0.356, 0, 0.4447], ["Ge", "4i", 0.4752, 0, 0.1133]]}}, "values": {"formation_energy_eV_per_atom": -1.114, "energy_above_hull_meV_per_atom": 20, "cohesive_energy_eV_per_atom": 5.45, "band_gap_eV": 0.0, "states_at_fermi_level_per_eV_per_atom": 0.53, "unenhanced_sommerfeld_coefficient_mJ_per_K2_per_mol_of_atoms": 1.26, "density_g_per_cm3": 8.24, "volume_Å3_per_atom": 20.89, "magnetic_order": "ferromagnetic", "kind_of_order_is_decided_in_this_method": false, "net_moment_μB_per_formula_unit": 0.32, "formation_energy_with_spin_orbit_eV_per_atom": -1.108, "band_gap_with_spin_orbit_eV": 0.0, "states_at_fermi_level_with_spin_orbit_per_eV_per_atom": 0.53, "dimensions_of_bonding": 3, "is_polar": false, "nearest_neighbours_Å": {"Pt–Ge": 2.52, "Y–Pt": 2.99, "Y–Ge": 3.01}, "neighbours": {"Y1": "4 Pt (1 at 2.99, 2 at 3.12 and 1 at 3.26 Å), 7 Ge at 3.01 to 3.26 Å and 4 Y (1 at 3.51, 1 at 3.67 and 2 at 3.77 Å)", "Y2": "6 Ge at 3.01 to 3.10 Å, 2 Pt at 3.06 Å and 6 Y at 3.51 to 3.82 Å", "Pt": "4 Ge (2 at 2.52, 1 at 2.58 and 1 at 2.81 Å) and 6 Y at 2.99 to 3.26 Å", "Ge1": "3 Pt (2 at 2.52 and 1 at 2.81 Å), 1 Ge at 2.66 Å and 6 Y at 3.01 to 3.26 Å", "Ge2": "1 Pt at 2.58 Å, 1 Ge at 2.61 Å (Pt–Ge–Ge 106°) and 7 Y at 3.01 to 3.10 Å"}, "shortest_distances_of_other_pairs_Å": {"Pt–Pt": 3.9}, "lowest_mixture_of_other_formulas": [{"formula": "Y3Pt2Ge3", "space_group": "Cmcm", "share_of_atoms": 0.8, "formation_energy_eV_per_atom": -1.174, "structure_is_from": "Alexandria"}, {"formula": "YGe", "space_group": "Cmcm", "share_of_atoms": 0.2, "formation_energy_eV_per_atom": -0.977, "structure_is_from": "the Materials Project"}], "energy_above_that_mixture_meV_per_atom": 20}, "notes_on_the_results": {"notes": ["The relaxed crystal is itself among the listed phases, one from Alexandria.", "The magnetic order is undecided, since the lowest states are too close to rank with confidence. DFT often gives a metal weak moments that the real one lacks, so this one's may not be real."]}, "run_times": {"relaxation_and_ground_state": ["The learned potential PET-MAD, first guess at the structure, which DFT may not use (10 atoms): 11 s on 4 vCPUs (Intel Xeon).", "r²SCAN single point, 2 runs (10 atoms): 15 s (192 k-points, light settings) and 20 s (60 k-points, spin-polarised) on 4 vCPUs (AMD EPYC).", "r²SCAN single point, 11 runs: from 11 s (10 atoms, 192 k-points, spin-polarised, light settings) to 80 s (20 atoms, 100 k-points, spin-polarised, light settings) on 16 vCPUs (AMD EPYC), summing to 5.7 min.", "r²SCAN relaxation, 2 runs (10 atoms, 240 k-points, 6 steps): 19 s and 27 s (spin-polarised) on 16 vCPUs (AMD EPYC).", "r²SCAN single point with band energies (10 atoms, 480 k-points, bands at 283 k-points, spin-polarised): 44 s on 16 vCPUs (AMD EPYC).", "r²SCAN single point with density of states (10 atoms, 100 k-points, 800-point k-mesh for the density of states, spin-polarised): 22 s on 16 vCPUs (AMD EPYC).", "r²SCAN+SOC single point with density of states (10 atoms, 100 k-points, 800-point k-mesh for the density of states): 56 s on 16 vCPUs (AMD EPYC).", "Together these used 2.3 vCPU-hours."]}}